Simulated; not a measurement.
{"formula": "Na2TiF6", "space_group": "P321", "property": "relaxed structure and formation energy", "method": {"name": "r²SCAN", "program": "dft", "known_error": "On oxides and halides in our tests, it missed measured formation enthalpies by 0.07 eV per atom and volumes by 1% on average. Its competing phases and elements may have used one too. Put on one zero, their energies agreed within 0.13 meV per atom in nine of ten, but about one magnetic run in fifty ended in another state."}, "notes": ["A learned potential took the relaxation's first steps, and DFT finished it. No distortion of lower symmetry was looked for, except any that an order of spins or orbitals brings, so the crystal may be unstable against one.", "The hull is built from a list of measured and predicted phases of these elements, in the same method. Most of those were relaxed by a learned potential and then loosely by DFT, which in a few left the potential's cell as it was.", "In our tests the cohesive energies of 22 transition metals missed by 0.4 eV per atom on average, and a compound carries its elements' errors in proportion.", "A label such as Na1 counts that element's sites, in the structure's order.", "The formation energy is relative to bcc Na, ω-Ti (lower in r²SCAN than its usual form) and F₂ molecules.", "The gap of a halide in r²SCAN is typically 25 to 35% too narrow, by our tests."], "structure": {"cell": {"a": 9.163, "c": 5.076}, "sites": [["Na", "3e", 0.3724, 0, 0], ["Na", "3f", 0.708, 0, 0.5], ["Ti", "1a", 0, 0, 0], ["Ti", "2d", "1/3", "2/3", 0.5001], ["F", "6g", 0.0837, 0.1933, 0.7898], ["F", "6g", 0.1407, 0.5904, 0.7108], ["F", "6g", 0.2252, 0.4728, 0.2897]], "relaxed_in": "r²SCAN", "before_relaxation": {"source": "a calculated one from the Materials Project", "space_group": "P321", "cell": {"a": 9.134, "c": 5.031}, "sites": [["Na", "3e", 0.3717, 0, 0], ["Na", "3f", 0.7076, 0, 0.5], ["Ti", "1a", 0, 0, 0], ["Ti", "2d", "1/3", "2/3", 0.5032], ["F", "6g", 0.0835, 0.1945, 0.7872], ["F", "6g", 0.1396, 0.5917, 0.716], ["F", "6g", 0.2235, 0.4718, 0.2907]]}}, "values": {"formation_energy_eV_per_atom": -3.466, "energy_above_hull_meV_per_atom": 0, "cohesive_energy_eV_per_atom": 4.81, "band_gap_eV": 5.53, "gap_is_direct": false, "least_direct_gap_eV": 5.54, "density_g_per_cm3": 2.8, "volume_Å3_per_atom": 13.67, "magnetic_order": "none", "dimensions_of_bonding": 3, "is_polar": false, "nearest_neighbours_Å": {"Ti–F": 1.87, "Na–F": 2.21}, "neighbours": {"Na1": "6 F (2 at 2.29, 2 at 2.32 and 2 at 2.38 Å) [NaF₆ octahedron, angles 64 to 107°]", "Na2": "6 F (2 at 2.21, 2 at 2.30 and 2 at 2.31 Å) [NaF₆ octahedron, angles 68 to 101°]", "Ti1 and Ti2": "6 F at 1.87 to 1.88 Å [TiF₆ octahedron, angles 84 to 95°]", "F1, F2 and F3": "1 Ti at 1.87 to 1.88 Å and 2 Na at 2.21 to 2.38 Å"}, "shortest_distances_of_other_pairs_Å": {"Na–Ti": 3.26, "Na–Na": 3.99}, "lowest_mixture_of_other_formulas": [{"formula": "Na5Ti2F13", "space_group": "C2/m", "share_of_atoms": 0.741, "formation_energy_eV_per_atom": -3.377, "structure_is_by_analogy": true}, {"formula": "NaTiF5", "space_group": "C2/c", "share_of_atoms": 0.259, "formation_energy_eV_per_atom": -3.52, "structure_is_from": "Alexandria"}], "energy_above_that_mixture_meV_per_atom": -52}, "measured": ["Measured on Na2TiF6 (hexagonal, P-3m1): density 2.78 g/cm³.", "Measured on Na2TiF6 (P-3m1): volume 13.93 Å³/atom (diffraction)."], "notes_on_the_results": {"notes": ["Through its 6 F, Na1 shares an edge with 1 Ti, and corners with 6 Na (Na–F–Na 120 to 122°) and 4 Ti. Through its 6 F, Na2 shares edges with 2 Ti, and corners with 6 Na (Na–F–Na 120 to 122°) and 2 Ti. Through its 6 F, each Ti shares edges with 3 Na, and corners with 6 Na.", "Another structure of this formula, one built by analogy with a form of Li₂TiF₆, in space group P4_2/mnm, lies 1 meV per atom above the crystal, which counts as a tie, and its volume is about 2% smaller.", "The relaxed crystal is itself among the listed phases, one from the Materials Project, and the Materials Project or the COD lists a sample in its space group.", "No moments survive from a start with parallel spins.", "The band gap is indirect, from a point near k = (0.46, 0, 0.19) to Γ. The least direct gap lies at Γ. Here k is in the reciprocal axes of the conventional cell."]}, "run_times": {"relaxation_and_ground_state": ["r²SCAN single point (27 atoms, 36 k-points, spin-polarised): 45 s on 4 vCPUs (AMD EPYC).", "r²SCAN single point (27 atoms, 128 k-points): 12 s on 16 vCPUs (AMD EPYC).", "r²SCAN relaxation (27 atoms, 36 k-points, 5 steps): 17 s on 16 vCPUs (AMD EPYC).", "r²SCAN single point with band energies, 2 runs (27 atoms, 36 k-points): 13 s (bands at 25 k-points) and 17 s (bands at 40 k-points) on 16 vCPUs (AMD EPYC).", "Together these used 19 vCPU-minutes."]}}